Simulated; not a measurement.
{"formula": "(H3O)Al(H5O2)F5·2H2O", "space_group": "Pc", "property": "dielectric response", "method": {"name": "r²SCAN perturbation theory for the field, and r²SCAN+rVV10 finite displacements for the vibrations, at 0 K", "program": "dft"}, "notes": ["Any group that turns in the real crystal, and would add to the static permittivity, is held here in one orientation.", "The indices and the reflectance, at normal incidence, hold well below the gap and above the vibrations, and the polarisability is by Clausius and Mossotti's relation. A single permittivity is a mean over directions, and the single index and the reflectance follow from the mean electronic permittivity. The principal indices are listed lowest first, and the birefringence is their spread.", "Tensors have x along a and y in the plane of a and b, and a Born tensor is that of the atom at its site's listed position, with a row for each direction of the field. An element's sites are numbered in the structure's order.", "The listed frequencies are harmonic, at Γ and transverse, with each degenerate set given once. Stability away from Γ wasn't calculated.", "The static permittivity is for a cell that keeps its shape, so it leaves out any part from a piezoelectric strain.", "The remaining notes are on the crystal's structure and ground state.", "The gap in r²SCAN+rVV10 is typically 20 to 30% too narrow, by our tests."], "caution": "Some of these results are doubtful; see the notes after them.", "structure": {"cell": {"a": 7.798, "b": 3.635, "c": 13.51, "beta": 108.46}, "sites": [["Al", "2a", -0.0009, 0.017, 0.0008], ["O", "2a", 0.1544, 0.3878, 0.7855], ["O", "2a", 0.4704, 0.3087, 0.1751], ["O", "2a", 0.5001, 0.3542, 0.4966], ["O", "2a", 0.5375, 0.3173, 0.8339], ["O", "2a", 0.8506, 0.3864, 0.216], ["H", "2a", 0.1671, 0.2188, 0.7307], ["H", "2a", 0.1678, 0.2412, 0.8497], ["H", "2a", 0.3463, 0.2109, 0.1543], ["H", "2a", 0.3911, 0.2003, 0.4792], ["H", "2a", 0.4849, 0.4365, 0.1142], ["H", "2a", 0.5065, 0.4831, 0.7632], ["H", "2a", 0.5217, 0.4548, 0.8956], ["H", "2a", 0.606, 0.1915, 0.519], ["H", "2a", 0.6623, 0.2133, 0.8515], ["H", "2a", 0.8336, 0.2431, 0.1509], ["H", "2a", 0.8326, 0.2178, 0.2692], ["H", "2a", 1.003, 0.4964, 0.251], ["F", "2a", 0.1501, 0.0231, 0.1316], ["F", "2a", 0.1887, 0.0199, 0.952], ["F", "2a", 0.8067, 0.0243, 0.0477], ["F", "2a", 0.8437, 0.0244, 0.8693], ["F", "2a", 0.9975, 0.4809, 0.4997]], "relaxed_in": "r²SCAN+rVV10", "starting_structure": "a calculated one from the Materials Project"}, "values": {"static_permittivity": 8.39, "electronic_permittivity": 2.02, "ionic_permittivity": 6.37, "refractive_index": 1.42, "principal_refractive_indices": [1.4, 1.42, 1.442], "birefringence": 0.042, "reflectance_below_the_gap": 0.03, "electronic_polarisability_Å3_per_formula_unit": 11.0, "static_permittivity_tensor": [[7.38, 0, 1.33], [0, 8.42, 0], [1.33, 0, 9.38]], "electronic_permittivity_tensor": [[2.02, 0, -0.01], [0, 1.96, 0], [-0.01, 0, 2.08]], "born_charges_e": [{"site": "Al", "mean": 2.9, "tensor": [[2.83, 0, 0.02], [-0.01, 2.96, -0.02], [-0.07, 0, 2.92]]}, {"site": "O1", "mean": -1.12, "tensor": [[-1.23, 0.31, -0.12], [0.36, -0.87, 0.14], [-0.11, 0.12, -1.25]]}, {"site": "O2", "mean": -1.11, "tensor": [[-1.0, -0.18, 0.08], [-0.18, -0.95, -0.21], [0.12, -0.25, -1.39]]}, {"site": "O3", "mean": -1.12, "tensor": [[-1.22, -0.02, 0.16], [-0.03, -0.84, 0.06], [0.16, 0.07, -1.28]]}, {"site": "O4", "mean": -1.19, "tensor": [[-1.02, 0.29, 0.12], [0.3, -0.96, 0.18], [0.16, 0.21, -1.59]]}, {"site": "O5", "mean": -1.11, "tensor": [[-1.24, -0.3, -0.13], [-0.36, -0.86, -0.16], [-0.11, -0.13, -1.23]]}, {"site": "H1", "mean": 0.65, "tensor": [[0.46, -0.13, -0.25], [-0.11, 0.6, 0.43], [-0.21, 0.41, 0.89]]}, {"site": "H2", "mean": 0.66, "tensor": [[0.36, 0.1, -0.09], [0.12, 0.54, -0.39], [-0.13, -0.41, 1.09]]}, {"site": "H3", "mean": 0.61, "tensor": [[0.99, 0.31, 0.14], [0.34, 0.54, 0.07], [0.17, 0.09, 0.32]]}, {"site": "H4", "mean": 0.58, "tensor": [[0.89, 0.28, 0.13], [0.28, 0.46, 0.07], [0.13, 0.08, 0.38]]}, {"site": "H5", "mean": 0.59, "tensor": [[0.49, 0.12, -0.27], [0.11, 0.46, -0.27], [-0.29, -0.32, 0.82]]}, {"site": "H6", "mean": 0.91, "tensor": [[0.31, 0.06, 0.02], [0.07, 0.72, -0.7], [-0.01, -0.84, 1.7]]}, {"site": "H7", "mean": 0.75, "tensor": [[0.58, -0.22, -0.44], [-0.2, 0.56, 0.46], [-0.45, 0.51, 1.12]]}, {"site": "H8", "mean": 0.58, "tensor": [[0.87, -0.29, 0.16], [-0.3, 0.47, -0.07], [0.17, -0.08, 0.41]]}, {"site": "H9", "mean": 0.71, "tensor": [[1.18, -0.43, 0.19], [-0.46, 0.63, -0.1], [0.2, -0.1, 0.34]]}, {"site": "H10", "mean": 0.67, "tensor": [[0.35, -0.09, -0.08], [-0.11, 0.53, 0.39], [-0.12, 0.41, 1.12]]}, {"site": "H11", "mean": 0.64, "tensor": [[0.48, 0.13, -0.26], [0.12, 0.58, -0.41], [-0.22, -0.38, 0.85]]}, {"site": "H12", "mean": 0.92, "tensor": [[1.55, 0.61, 0.57], [0.73, 0.68, 0.33], [0.57, 0.28, 0.52]]}, {"site": "F1", "mean": -1.12, "tensor": [[-1.1, -0.22, -0.07], [-0.2, -0.9, 0.19], [-0.15, 0.14, -1.36]]}, {"site": "F2", "mean": -1.12, "tensor": [[-1.33, 0.09, 0.11], [0.09, -0.88, 0.22], [0.16, 0.23, -1.14]]}, {"site": "F3", "mean": -1.12, "tensor": [[-1.32, -0.09, 0.08], [-0.1, -0.88, -0.22], [0.12, -0.24, -1.15]]}, {"site": "F4", "mean": -1.13, "tensor": [[-1.17, 0.28, -0.08], [0.26, -0.92, -0.16], [-0.14, -0.12, -1.31]]}, {"site": "F5", "mean": -1.03, "tensor": [[-0.71, 0, 0], [0, -1.65, 0], [0.02, 0, -0.74]]}], "infrared_active_frequencies_cm-1": [44, 54, 56, 60, 71, 81, 95, 99, 100, 104, 121, 126, 135, 143, 152, 156, 171, 171, 177, 180, 186, 191, 199, 205, 206, 208, 211, 221, 227, 231, 235, 244, 245, 261, 265, 272, 291, 292, 298, 310, 314, 318, 338, 346, 382, 388, 397, 402, 407, 415, 423, 437, 467, 527, 527, 543, 559, 564, 585, 587, 607, 623, 624, 625, 635, 636, 643, 645, 651, 654, 657, 691, 716, 723, 739, 741, 748, 760, 778, 809, 815, 836, 862, 875, 879, 950, 956, 987, 988, 995, 1011, 1027, 1029, 1050, 1053, 1243, 1247, 1325, 1325, 1580, 1616, 1624, 1630, 1647, 1653, 1680, 1681, 1706, 1708, 1763, 1764, 1797, 1806, 1822, 1933, 2830, 2862, 3093, 3095, 3181, 3194, 3209, 3221, 3269, 3285, 3348, 3368, 3377, 3380, 3405, 3432, 3468, 3469, 3485, 3490], "permittivity_that_each_adds": [0.05, 0.07, 0.0, 0.26, 0.07, 0.13, 0.35, 0.01, 0.01, 0.28, 0.04, 0.34, 0.02, 0.02, 0.53, 0.08, 0.0, 0.08, 0.0, 0.67, 0.02, 0.02, 0.05, 0.03, 0.03, 0.01, 0.09, 0.11, 0.0, 0.18, 0.0, 0.07, 0.0, 0.49, 0.02, 0.01, 0.01, 0.01, 0.04, 0.02, 0.18, 0.27, 0.0, 0.1, 0.0, 0.0, 0.07, 0.01, 0.02, 0.0, 0.0, 0.13, 0.01, 0.0, 0.0, 0.02, 0.0, 0.0, 0.0, 0.18, 0.01, 0.02, 0.06, 0.02, 0.0, 0.0, 0.0, 0.0, 0.06, 0.0, 0.0, 0.02, 0.01, 0.0, 0.0, 0.06, 0.03, 0.05, 0.02, 0.01, 0.01, 0.0, 0.02, 0.02, 0.03, 0.0, 0.0, 0.01, 0.0, 0.02, 0.0, 0.0, 0.29, 0.0, 0.01, 0.0, 0.03, 0.0, 0.02, 0.04, 0.01, 0.0, 0.0, 0.0, 0.0, 0.0, 0.0, 0.01, 0.0, 0.0, 0.0, 0.02, 0.0, 0.06, 0.02, 0.02, 0.01, 0.0, 0.01, 0.03, 0.0, 0.01, 0.0, 0.01, 0.0, 0.01, 0.0, 0.0, 0.01, 0.01, 0.0, 0.01, 0.0, 0.0, 0.0], "other_optical_frequencies_cm-1": [], "highest_polar_longitudinal_frequency_cm-1": 3520}, "ground_state": {"method": "r²SCAN+rVV10", "program": "dft", "energy_above_hull_meV_per_atom": 0, "magnetic_order": "none"}, "notes_on_the_results": {"notes": ["Of the 6.37 that the ions add to the mean permittivity, 0.67 comes from the vibration at 180 cm⁻¹ (kinetic energy 66% O and 24% F) and 0.53 from that at 152 cm⁻¹ (54% O, 30% F and 12% H). The lowest vibration that adds 0.1 or more is at 60 cm⁻¹ (58% F and 34% O), and adds 0.26. The polar vibrations' mean frequency, weighted by what each adds and taken over inverse squares, is 144 cm⁻¹. That leaves out those under 54 cm⁻¹, which together add only 0.05.", "The lowest optical vibration's kinetic energy is 75% O and 13% F, and the highest one's 95% H.", "The lowest vibration at Γ, at 44 cm⁻¹, is too near zero to tell whether the crystal would distort.", "A proton lies in a short hydrogen bond, which harmonic vibrations describe poorly."], "on_the_method": {"known_error": "In our tests against measurements, in r²SCAN, electronic permittivities of main-group and closed-shell compounds were typically 4% too high (65 crystals), and static ones under 20 were 4% off (85, mostly measured at room temperature), but no tested crystal was molecular or hydrogen-bonded."}}, "run_times": {"this_property": ["r²SCAN+rVV10 finite-difference Γ-point phonons with their ground state (46 atoms, 24 k-points): 13 min on 16 vCPUs (Intel Xeon).", "r²SCAN DFPT permittivity and Born charges with their ground state (46 atoms, 24 k-points, further k-points of its own for the field's response): 28 s on 16 vCPUs (Intel Xeon).", "Together these used 3.7 vCPU-hours."]}}